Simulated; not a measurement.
{"formula": "Y5Zn", "space_group": "P4/mmm", "property": "magnetic ground state among collinear orders", "method": {"name": "r²SCAN", "program": "dft", "known_error": "On metals with no moment on V to Ni or in an f shell in our tests, it told rightly whether a magnet has a net moment or is an antiferromagnet in 4 of 7, gave moments to 7 of 18 that have no magnetic order, and made weak magnets' moments several times too large. Its competing phases and elements may have used any of our builds. Put on one zero, their energies agreed within 0.13 meV per atom in nine of ten, but about one magnetic run in fifty ended in another state."}, "notes": ["The moments are spins alone, and a site's is that within a sphere whose radius is about 0.4 of its atom's shortest bond.", "A label such as Y1 counts that element's sites, in the structure's order.", "r²SCAN can give a metal moments that are too large, or that the real one lacks, and can choose the wrong order."], "caution": "Some of these results are doubtful; see the notes after them.", "values": {"magnetic_order": "antiferromagnetic", "kind_of_order_is_decided_in_this_method": true, "net_moment_μB_per_formula_unit": 0.0, "site_moments_μB": {"Y1": [0.59, -0.59], "Y2": [0.25, -0.25], "Y3": [0.11, -0.11]}, "list_of_orders": [{"order": "the ground state's order (spins opposed in all of the Y2–Y2 pairs at 3.50 Å, none of the Y1–Y1 pairs at 3.64 Å and all of the Y1–Y2 pairs at 5.01 Å)", "energy_meV_per_magnetic_atom": -5.6}, {"order": "spins opposed in none of the Y2–Y2 pairs at 3.50 Å, none of the Y1–Y1 pairs at 3.64 Å and all of the Y1–Y2 pairs at 5.01 Å", "energy_meV_per_magnetic_atom": 0}, {"order": "spins opposed in all of the Y2–Y2 pairs at 3.50 Å (0.3 μB on only 2/3 of the Y)", "energy_meV_per_magnetic_atom": 27}]}, "structure": {"cell": {"a": 3.643, "c": 13.527}, "sites": [["Y", "1a", 0, 0, 0], ["Y", "2g", 0, 0, 0.3705], ["Y", "2h", 0.5, 0.5, 0.1869], ["Zn", "1d", 0.5, 0.5, 0.5]], "relaxed_in": "r²SCAN", "starting_structure": "a calculated one from the Alexandria database"}, "ground_state": {"method": "r²SCAN", "program": "dft", "energy_above_hull_meV_per_atom": 51}, "notes_on_the_results": {"notes": ["By their coarse meshes of k-points, the list's energies can be several meV off.", "Spins are parallel out to 13.13 Å, and opposed in all of the Y1–Y1 pairs at 13.53 Å and in all at 14.01 Å. That leaves out the Y atoms with smaller moments. The spins form alternating (001) layers, 13.5 Å apart.", "This is the lowest state found from 12 collinear starts. The list's distances and energies, per magnetic atom, are from rougher runs with fewer k-points, on the structure relaxed from parallel spins. With the full k-points, and relaxed only where that promised a gain, this state lies 8.4 meV per magnetic atom below the state that parallel spins led to. Relaxing this order promised next to no gain, so its structure is the one to which the parallel start relaxed. Some spins of a parallel start turned over by themselves, so there is no relaxed parallel state to compare with. The list leaves out further states, from +33 up. The atoms that count as magnetic here are 1/5 of the Y."]}}